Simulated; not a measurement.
{"formula": "ZnS", "space_group": "P3m1", "property": "band gap", "method": {"name": "HSE06, without phonons or spin–orbit coupling, but for the values that name the coupling", "program": "dft", "known_error": "In our tests on 150 semiconductors to which it gave 1 to 4 eV, HSE06 missed the measured gap by 0.3 eV on average, and was up to about 1 eV too narrow in ionic ones."}, "structure": {"cell": {"a": 3.81, "c": 74.732}, "sites": [["Zn", "1a", 0, 0, 0], ["Zn", "1a", 0, 0, 0.0834], ["Zn", "1a", 0, 0, 0.2083], ["Zn", "1a", 0, 0, 0.2917], ["Zn", "1a", 0, 0, 0.4166], ["Zn", "1a", 0, 0, 0.5833], ["Zn", "1a", 0, 0, 0.75], ["Zn", "1a", 0, 0, 0.8334], ["Zn", "1b", "1/3", "2/3", 0.0417], ["Zn", "1b", "1/3", "2/3", 0.1667], ["Zn", "1b", "1/3", "2/3", 0.3333], ["Zn", "1b", "1/3", "2/3", 0.4583], ["Zn", "1b", "1/3", "2/3", 0.5417], ["Zn", "1b", "1/3", "2/3", 0.6666], ["Zn", "1b", "1/3", "2/3", 0.7917], ["Zn", "1b", "1/3", "2/3", 0.9167], ["Zn", "1c", "2/3", "1/3", 0.125], ["Zn", "1c", "2/3", "1/3", 0.25], ["Zn", "1c", "2/3", "1/3", 0.375], ["Zn", "1c", "2/3", "1/3", 0.5], ["Zn", "1c", "2/3", "1/3", 0.6249], ["Zn", "1c", "2/3", "1/3", 0.7083], ["Zn", "1c", "2/3", "1/3", 0.875], ["Zn", "1c", "2/3", "1/3", 0.9584], ["S", "1a", 0, 0, 0.0522], ["S", "1a", 0, 0, 0.1771], ["S", "1a", 0, 0, 0.2605], ["S", "1a", 0, 0, 0.3854], ["S", "1a", 0, 0, 0.5521], ["S", "1a", 0, 0, 0.7187], ["S", "1a", 0, 0, 0.8021], ["S", "1a", 0, 0, 0.9688], ["S", "1b", "1/3", "2/3", 0.0104], ["S", "1b", "1/3", "2/3", 0.1354], ["S", "1b", "1/3", "2/3", 0.3021], ["S", "1b", "1/3", "2/3", 0.427], ["S", "1b", "1/3", "2/3", 0.5104], ["S", "1b", "1/3", "2/3", 0.6353], ["S", "1b", "1/3", "2/3", 0.7604], ["S", "1b", "1/3", "2/3", 0.8854], ["S", "1c", "2/3", "1/3", 0.0938], ["S", "1c", "2/3", "1/3", 0.2187], ["S", "1c", "2/3", "1/3", 0.3438], ["S", "1c", "2/3", "1/3", 0.4687], ["S", "1c", "2/3", "1/3", 0.5937], ["S", "1c", "2/3", "1/3", 0.6771], ["S", "1c", "2/3", "1/3", 0.8438], ["S", "1c", "2/3", "1/3", 0.9272]], "relaxed_in": "r²SCAN", "starting_structure": "a calculated one from the Materials Project"}, "values": {"band_gap_eV": 3.39, "gap_type": "direct", "valence_top_at": "Γ", "conduction_bottom_at": "Γ", "least_direct_gap_eV": 3.39, "band_gap_with_spin_orbit_eV": 3.37}, "measured": ["Measured on ZnS (phase not stated): band gap 3.6 eV (bulk).", "Measured on ZnS (zinc blende, F-43m): band gap 3.7 eV.", "Measured on ZnS (zincblende, F-43m): band gap 3.66 eV (300 K, direct).", "Measured on ZnS (F-43m): band gap 3.72 eV (single crystal, 300 K).", "Measured on ZnS (cubic, F-43m): band gap 3.67 eV (298 K).", "Measured on ZnS (β, F-43m): band gap 3.54 eV (300 K)."], "ground_state": {"method": "r²SCAN", "program": "dft", "energy_above_hull_meV_per_atom": 0, "band_gap_eV": 2.72, "magnetic_order": "none"}, "notes_on_the_results": {"notes": ["The gap with spin–orbit coupling is HSE06's, less the 0.02 eV that the coupling takes from the gap in r²SCAN on this structure."]}, "run_times": {"this_property": ["HSE06 single point (48 atoms, 25 k-points): 90 s on 32 vCPUs (Intel Xeon).", "r²SCAN+SOC single point with band energies (48 atoms, 36 k-points, with a search for the band edges over many further k-points): 3.0 min on 16 vCPUs (AMD EPYC).", "Together these used 96 vCPU-minutes.", "Of these, the runs added for a study of the band edges with spin–orbit coupling (methods run: r²SCAN+SOC) used 48 vCPU-minutes.", "A calculation may also rest on runs that weren't added for it."]}}